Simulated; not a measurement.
{"formula": "FeCO3", "space_group": "R-3c", "property": "relaxed structure and ground state", "method": {"name": "rev-vdW-DF2", "program": "VASP 6.6.1", "in_general": "The crystal is relaxed with density functional theory in VASP, a plane-wave PAW code, using rev-vdW-DF2, a nonlocal van der Waals functional, with spin. DFT starts from a learned potential's guess (PET-MAD or PET-OMat) where that lies near the starting structure, and from the starting structure too where the guess goes far. A few collinear magnetic orders are tried wherever a moment survives, and the relaxation keeps the starting symmetry unless such an order lowers it. All this is at 0 K, for perfectly ordered crystals, without zero-point energy, spin–orbit coupling or a Hubbard U. VASP gives the energies, forces and stresses, and our own optimiser moves the atoms and the cell, with the stress corrected for the finite cutoff.", "caveats": ["This functional's exchange is a GGA's, which makes a magnetic insulator's gap far too narrow, or closes it. In our test rev-vdW-DF2 gave NiCl₂ 1.0 eV, where HSE06 gave 4.2."]}, "notes": ["This functional's exchange is a GGA's, which makes a magnetic insulator's gap far too narrow, or closes it. In our test rev-vdW-DF2 gave NiCl₂ 1.0 eV, where HSE06 gave 4.2."], "structure": {"cell": {"a": 4.689, "c": 15.131}, "sites": [["Fe", "6b", 0, 0, 0], ["C", "6a", 0, 0, 0.25], ["O", "18e", 0.2765, 0, 0.25]], "relaxed_in": "rev-vdW-DF2", "starting_structure": "a measured one from the Crystallography Open Database", "before_relaxation": {"space_group": "R-3c", "cell": {"a": 4.687, "c": 15.383}, "sites": [["Fe", "6b", 0, 0, 0], ["C", "6a", 0, 0, 0.25], ["O", "18e", 0.2743, 0, 0.25]]}}, "values": {"volume_Å3_per_atom": 9.6, "density_g_per_cm3": 4.01, "formation_energy_eV_per_atom": -1.274, "band_gap_eV": 0.17, "least_direct_gap_eV": 0.2, "magnetic_order": "antiferromagnetic", "net_spin_moment_μB_per_formula_unit": 0.0, "largest_atomic_spin_moment_μB": 3.34}, "measured": ["Measured at an unlisted temperature: a = 4.687 Å and c = 15.383 Å (Elliot, Acta Crystallographica B, 2010; COD 2104746). The relaxed volume is 1.6% smaller. In the measured cell, the relaxed fractional coordinates put every atom within 0.01 Å of its measured place."], "notes_on_the_results": {"notes": ["Relaxed FeCO₃: space group R-3c, 10 atoms in the primitive cell, 9.60 Å³ per atom, 4.01 g/cm³", "Neighbours: Fe has 6 O at 2.13 Å [FeO₆ octahedron]. C has 3 O at 1.30 Å. O has 1 C at 1.30 Å and 2 Fe at 2.13 Å. The shortest Fe–Fe distance is 3.70 Å.", "Formation energy: −1.274 eV per atom, from ferromagnetic bcc Fe (space group Im-3m), graphite (space group P6_3/mmc) and O₂ molecules.", "Magnetism: antiferromagnetic, with no net moment. Spins are opposed in 1/3 of the Fe–Fe pairs at 3.70 Å and in 2/3 at 4.69 Å. The spins form alternating (012) layers, 3.6 Å apart. The moments within atomic spheres, whose radii are about 0.4 of each atom's shortest bond and so grow with it, are Fe ±3.34; O ±0.04 and 0.00 μB.", "This is the lowest state found from 11 collinear starts. On the structure relaxed from parallel spins, rougher runs with fewer k-points give the states these energies in meV per Fe, by the share of Fe–Fe pairs that are opposed: this order (1/3 at 3.69 Å and 2/3 at 4.71 Å), −19.2; half at 3.69 Å and 2/3 at 4.71 Å, −11.1; 2/3 at 3.69 Å and 2/3 at 4.71 Å, −6.0; parallel, 0; all at 3.69 Å and none at 4.71 Å, +25. With each relaxed and with the full k-points, this state lies 18.9 meV per Fe below parallel spins. The list leaves out further states, from +11.6 up.", "This order strains the crystal by up to 1.0%, which is averaged out in the structure above. Before that averaging, Fe has 6 O (2 at 2.11, 2 at 2.13 and 2 at 2.14 Å).", "Band gap (rev-vdW-DF2): 0.17 eV, indirect. The least direct gap is 0.20 eV. That is in the zone of the magnetic cell, which is twice as large as the crystal's primitive cell and folds its bands."]}, "run_times": {"this_calculation": ["VASP, rev-vdW-DF2 single point, 11 runs (10 atoms): from 32 s (196 k-points, light settings) to 5.5 min (108 k-points, spin-polarised, light settings) on 16 vCPUs, summing to 22 min.", "VASP, rev-vdW-DF2 single point, 7 runs (20 atoms, spin-polarised): from 74 s (98 k-points, light settings) to 30 min (240 k-points) on 32 vCPUs, summing to 61 min.", "The learned potential PET-OMat, finite-difference Hessian to precondition DFT's relaxation, 7 runs: from 8 s (10 atoms) to 12 s (20 atoms) on 4 vCPUs, summing to 65 s.", "VASP, rev-vdW-DF2 relaxation, 5 runs (10 atoms, spin-polarised): from 3.8 min (200 k-points, 4 steps) to 3.5 h (192 k-points, 25 steps) on 16 vCPUs, summing to 7.5 h.", "VASP, rev-vdW-DF2 relaxation, 2 runs (20 atoms, spin-polarised): 18 min (60 k-points, 5 steps) and 78 min (96 k-points, 7 steps) on 32 vCPUs (Intel Xeon).", "VASP, rev-vdW-DF2 single point with band energies (20 atoms, 96 k-points, bands at 265 k-points, spin-polarised): 23 min on 32 vCPUs (Intel Xeon).", "Together these used 222 vCPU-hours."]}}